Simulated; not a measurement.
{"formula": "Cs2S2", "space_group": "Immm", "property": "large polarons", "method": {"name": "r²SCAN+rVV10, by Fröhlich's model and Feynman's solution of it, from the band masses, the Born charges and the vibrations at Γ, with the response to a field in r²SCAN", "program": "dft", "known_error": "In our tests on six simple semiconductors and halides, the electrons' coupling lay within 20% of the value that follows from measurements in five (listed by Devreese, arXiv:cond-mat/0004497) and was half of it in CuCl (whose measured phonon we took from memory), and holes, edges of d or f bands and compounds of Pb, Bi or Po weren't tested."}, "notes": ["Masses are in electron masses, at the polar phonons' energy from each band edge, and α is the Fröhlich coupling. The model leaves out short-range forces, which can trap a carrier whatever its α.", "Here k is in the reciprocal vectors of the cell that is given.", "The remaining notes are on the crystal's structure and ground state.", "A real form can lie above another if it is made at high pressure or temperature. DFT can also misrank two forms, as r²SCAN puts rutile above anatase, and hcp Co above bcc.", "The gap in r²SCAN+rVV10 is typically 20 to 30% too narrow, by our tests."], "caution": "The crystal's structure or ground state is in some doubt; see the notes after the results.", "structure": {"cell": {"a": 5.091, "b": 7.387, "c": 8.821}, "sites": [["Cs", "4i", 0, 0, 0.2615], ["S", "4g", 0, 0.3571, 0]], "relaxed_in": "r²SCAN+rVV10", "starting_structure": "a measured one from the Crystallography Open Database"}, "values": {"electron_frohlich_coupling": 2.91, "electron_polaron_binding_meV": 61, "electron_polaron_mass_m_e": 1.2, "hole_frohlich_coupling": 4.51, "hole_polaron_binding_meV": 98, "hole_polaron_mass_m_e": 4.9, "mean_longitudinal_polar_phonon_meV": 20}, "ground_state": {"method": "r²SCAN+rVV10", "program": "dft", "energy_above_hull_meV_per_atom": 12, "magnetic_order": "none"}, "notes_on_the_results": {"notes": ["ε∞ is 2.98 and ε₀ is 5.07, and 1/ε∞ − 1/ε₀, as a mean over directions, is 0.139. The longitudinal polar modes that screen most lie at about 20 meV.", "Electrons, at a point near k = (0, 0.42, 0): the conductivity mass is 0.65, and α uses ⟨√m⟩² = 0.65. Summed over the polar modes, α is 2.91, and with a mean phonon of 20 meV the length √(ħ/2mω) is 16.9 Å. The polaron is bound by 61.4 meV, and its mass is 1.2.", "Holes, at Γ: the conductivity mass is 1.5, and α uses ⟨√m⟩² = 1.6. Summed over the polar modes, α is 4.51, and with a mean phonon of 20 meV the length √(ħ/2mω) is 11.0 Å. The polaron is bound by 97.7 meV, and its mass is 4.9.", "The remaining notes are on the crystal's structure and ground state.", "Its volume ends 6% smaller and its cell's c ends 8% shorter than in the measured structure from which it began, which is beyond the usual error.", "The crystal lies 12 meV per atom above another structure of this formula, one built by analogy with a form of CsTe, in space group Pbam."]}, "run_times": {"this_property": ["r²SCAN+rVV10 finite-difference Γ-point phonons with their ground state (4 atoms, 96 k-points): 10 s on 16 vCPUs (Intel Xeon).", "r²SCAN DFPT permittivity and Born charges with their ground state (4 atoms, 96 k-points, further k-points of its own for the field's response): 14 s on 4 vCPUs (AMD EPYC).", "r²SCAN+rVV10 single point with band energies, 3 runs (4 atoms, 72 k-points): from 6 s (bands at 1 k-point) to 10 s (bands at 99 k-points) on 4 vCPUs (Intel Xeon), summing to 24 s.", "Together these used 5.2 vCPU-minutes."]}}